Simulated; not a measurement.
{"formula": "YZrCo6B4", "space_group": "Pmmm", "property": "orbital make-up of the electronic states", "method": {"name": "r²SCAN, with Löwdin's projections of the states", "program": "our DFT code", "known_error": "In our tests on 61 crystals, our DFT code and VASP agreed within 0.05 eV on a centre and 1 point on a share nine times in ten, but another choice of orbitals often changes a share by 10 to 60% of itself, and typically moves a centre by 0.1 eV, or by 0.3 for an early metal's d and 0.7 for a metal's p."}, "notes": ["Our DFT code projects the states on free atoms' orbitals, made orthogonal by Löwdin's method, and our own script averages over energy, so counts and shares are approximate.", "A shell's centre is the mean energy of the middle 80% of its filled states, over all its element's atoms, and its marks are the means around their 10% and 90% points. Its count includes its share of the bonds, so a formally empty shell has one too.", "Energies are from the Fermi level, and states are counted down to −12 eV, or −17 for Y 4d, Zr 4d and B 2p. A shell may have gaps between its marks, so its centre is a mean and needn't be a level. Weight in a distant band can pull a mark far out, and the centre too.", "Densities of states are of both spins, and are converged to about 5%, except beside narrow peaks and in dips. Those at the Fermi level are averaged over about 0.1 eV, so beside a steep edge they take in its tail.", "The rest of the states lies in shells that aren't named, such as most elements' outer s, or in no orbital, as between the atoms. Most metals' empty p shells aren't projected on, so their neighbours' counts and shares take in part of that weight.", "The d shell of Y is wide enough to take in part of the neighbours' states, so its weight in the filled states and at the Fermi level can be too high.", "The remaining notes are on the crystal's structure and ground state.", "r²SCAN puts the magnetic metals Cr, Fe and Co too low in energy beside many of their compounds, so one that has been made can seem unstable, most of all where that element is among its competing phases.", "r²SCAN can give a metal moments that are too large, or that the real one lacks, and can choose the wrong order."], "caution": "The crystal's structure or ground state is in some doubt; see the notes after the results.", "structure": {"cell": {"a": 2.936, "b": 4.972, "c": 8.617}, "sites": [["Y", "1a", 0, 0, 0], ["Zr", "1g", 0, 0.5, 0.5], ["Co", "1d", 0.5, 0, 0.5], ["Co", "1f", 0.5, 0.5, 0], ["Co", "4v", 0.5, 0.2531, 0.2553], ["B", "2q", 0, 0, 0.335], ["B", "2r", 0, 0.5, 0.1685]], "relaxed_in": "r²SCAN", "starting_structure": "a calculated one, made by putting other elements into a structure from the Materials Project or the Crystallography Open Database and relaxing it with the learned potential PET-OMat"}, "values": {"filled_shells": {"Y 4d": {"electrons_per_atom": 2.2, "centre_eV": -3.0, "lower_mark_eV": -7.7, "upper_mark_eV": -0.9}, "Zr 4d": {"electrons_per_atom": 3.0, "centre_eV": -2.81, "lower_mark_eV": -6.5, "upper_mark_eV": -0.7}, "Co 3d": {"electrons_per_atom": 7.8, "centre_eV": -2.4, "lower_mark_eV": -4.7, "upper_mark_eV": -0.9}, "B 2p": {"electrons_per_atom": 2.7, "centre_eV": -4.21, "lower_mark_eV": -6.9, "upper_mark_eV": -1.6}}, "states_at_the_fermi_level_per_eV_per_atom": 0.22, "mean_states_per_eV_per_atom_in_ranges_from_the_fermi_level": {"−1.5 to 0 eV": 0.89, "−0.3 to 0 eV": 0.29, "0 to 0.3 eV": 0.28, "0 to 1.5 eV": 0.6}, "shares_at_the_fermi_level_percent": {"Co 3d": 57, "Zr 4d": 16, "B 2p": 14, "Y 4d": 4, "the rest": 9}, "states_at_the_fermi_level_per_eV_per_atom_of_its_element": {"Y 4d": 0.12, "Zr 4d": 0.42, "Co 3d": 0.25, "B 2p": 0.092}}, "ground_state": {"method": "r²SCAN", "program": "our DFT code", "energy_above_hull_meV_per_atom": 44, "magnetic_order": "ferrimagnetic", "kind_of_order_is_decided_in_this_method": false}, "notes_on_the_results": {"notes": ["Within 1.5 eV of the Fermi level the density of states, per eV and atom and averaged over about 0.1 eV, is highest (1.73) at the lower end of that range. Within 1.5 eV of the Fermi level it is lowest (0.22) at −0.05 eV.", "The remaining notes are on the crystal's structure and ground state.", "The magnetic order is undecided, since the lowest states are too close to rank with confidence."]}, "run_times": {"this_property": ["Our DFT code, r²SCAN single point with density of states (12 atoms, 336 k-points, 2,288-point k-mesh for the density of states, spin-polarised): 2.2 min on 16 vCPUs (AMD EPYC)."]}}